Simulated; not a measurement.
{"formula": "Ni4PdAu", "space_group": "F-43m", "property": "electric field gradients and quadrupole couplings", "method": {"name": "r²SCAN", "program": "our DFT code", "known_error": "In our tests on 74 crystals, none a known magnet or with a U, 83 quadrupole couplings lay typically 10% from the measured ones, but small ones can be far off, and in four salts with nearly degenerate d orbitals Fe's Mössbauer splittings were mostly 1.6 to 3 times too large."}, "notes": ["The gradients are for atoms at rest. Vzz is the tensor's principal value of largest size. A coupling is the size of eQVzz/h, for the isotope's tabulated quadrupole moment Q (Stone, IAEA, INDC(NDS)-0833, 2021).", "Spin–orbit coupling is left out, which can move the gradients at and beside Au. In our tests it moved some heavy elements' by next to nothing, and Bi's in Bi₂Se₃ by over half.", "The gradient at Ni is less sure than the known error says. In our repeats of gradients over 0.3 × 10²¹ V/m² that passed our other checks, our DFT code's and VASP's sizes differed by over a quarter at 17 of 48 sites of Ni and 12 of 44 of Ir, against 4% of all others.", "The gradients are those of the magnetic state, whose order, uneven filling of the orbitals or slight distortion can give a site a gradient or an asymmetry that the structure's symmetry forbids. Where it makes a site's atoms differ, the largest is given. An NQR line leaves out the hyperfine field of that order, which would split it.", "The remaining notes are on the crystal's structure and ground state.", "r²SCAN can give a metal moments that are too large, or that the real one lacks, and can choose the wrong order."], "structure": {"cell": {"a": 6.675}, "sites": [["Ni", "16e", 0.6253, 0.6253, 0.6253], ["Pd", "4a", 0, 0, 0], ["Au", "4c", 0.25, 0.25, 0.25]], "relaxed_in": "r²SCAN", "starting_structure": "a calculated one from the Alexandria database"}, "values": {"sites": {"Ni": {"Vzz_1e21_V_per_m2": 1.72, "asymmetry": 0.0, "Vzz_axis": "along ⟨111⟩", "isotope": "61Ni", "quadrupole_coupling_size_MHz": 6.74, "highest_NQR_line_MHz": 3.37}, "Pd": {"Vzz_1e21_V_per_m2": 0.0}, "Au": {"Vzz_1e21_V_per_m2": 0.0}}}, "ground_state": {"method": "r²SCAN", "program": "our DFT code", "energy_above_hull_meV_per_atom": 126, "magnetic_order": "ferromagnetic"}, "notes_on_the_results": {"notes": ["Among the atoms of Ni, Vzz lies along 4 different directions.", "By Löwdin's projections, Ni's d orbitals hold 8.86 electrons, and dxy + dx²−y² − (dxz + dyz)/2 − dz² is +0.11, with z along the axis of Vzz. These counts move charge from anions to cations, so they compare only between sites with like neighbours, and to about 0.03 electron. A positive imbalance makes Vzz more positive, but uneven p orbitals, which aren't counted, often outweigh it."]}, "run_times": {"this_property": ["Our DFT code, r²SCAN single point with electric field gradients, 2 runs (6 atoms, spin-polarised): 2.0 min (14×14×14 k-mesh) and 2.7 min (17×17×17 k-mesh) on 4 vCPUs (Intel Xeon).", "Our DFT code, r²SCAN single point (6 atoms, 12×12×12 k-mesh, spin-polarised): 85 s on 4 vCPUs (Intel Xeon).", "Together these used 24 vCPU-minutes."]}}